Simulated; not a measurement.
{"formula": "Ca2AgAu3Sn4", "space_group": "P-4m2", "property": "optical response and colour of a metal", "method": {"name": "r²SCAN", "program": "dft", "known_error": "In our tests on 21 metals, its reflectance near 633 nm missed the measured one by 4 percentage points in the median, but by 19 to 28 in copper, TiN and AuAl₂, and in an earlier test by 38 in VN."}, "notes": ["The spectrum is that of independent particles, without local fields or spin–orbit coupling. The free electrons' damping isn't calculated, but taken as 0.1 eV. The transitions between bands are smeared by 0.1 eV, and their lifetimes, which would smooth peaks and dips, are left out.", "A reflectance is a flat surface's at normal incidence, and the colour is that of its mirror reflection in daylight. They and ε are means over polarisations. The film is free-standing and has that mean ε, and the sunlight is AM1.5G. The sphere is far smaller than the wavelength, and a value for a range is a mean over photon energy. The dip is the lowest clear local minimum from 390 to 750 nm, and its place is only rough.", "r²SCAN puts the filled d bands of Au too high, so any transitions from them begin too low, in a true metal by some tenths of an eV.", "The lowest plasmon is taken as the first energy at which ε₁ rises through zero with an ε₂ under 2, or under 5 if that zero is sharp. The strongest peak of energy loss can lie far higher. Over 8 eV ε₁ often grazes zero, so the plasmon can be many eV wide, and another zero could have counted. Its energy hasn't been tested against measurement.", "The remaining notes are on the crystal's structure and ground state.", "r²SCAN puts grey tin, the reference for Sn, about 0.1 eV per atom too far below white tin, the metal (against the real difference in Mehl et al., arXiv:2010.07168). So a metal's formation energy can be about 0.1 eV too high for each Sn atom, as our fit to measured intermetallics also finds, with a wide scatter. That changes its energy above the hull only where elemental Sn is a competing phase."], "structure": {"cell": {"a": 4.553, "c": 11.668}, "sites": [["Ca", "2g", 0, 0.5, 0.236], ["Ag", "1a", 0, 0, 0], ["Au", "1b", 0.5, 0.5, 0], ["Au", "2g", 0, 0.5, 0.641], ["Sn", "1c", 0.5, 0.5, 0.5], ["Sn", "1d", 0, 0, 0.5], ["Sn", "2g", 0, 0.5, 0.8665]], "relaxed_in": "r²SCAN", "starting_structure": "a calculated one from the Alexandria database"}, "values": {"unscreened_plasma_energy_of_free_electrons_eV": 5.24, "least_unscreened_plasma_energy_over_polarisations_eV": 5.17, "polarisation_of_plasmon_and_onset": "none, as they are those of the mean ε", "lowest_plasmon_eV": 12.03, "interband_onset_eV": null, "reflectance_percent": {"450 nm": 49, "550 nm": 46, "633 nm": 45, "650 nm": 48}, "permittivity_at_633_nm": {"ε1": -1.4, "ε2": 9.9}, "dip_in_reflectance": {"wavelength_nm": 610, "reflectance_percent": 43}, "interband_ε2": {"0.5 eV": 68, "0.75 eV": 30, "1 eV": 20, "1.25 eV": 29, "1.5 eV": 12, "2 eV": 9.9, "3 eV": 14, "5 eV": 5.9}, "plasmonic_quality_−ε1/ε2_at_633_nm": 0.14, "colour_CIELAB": {"L*": 73, "a*": 0, "b*": -4, "C*": 4}, "sunlight_absorbed_by_an_opaque_piece_percent": 38, "daylight_through_a_10_nm_film_percent": 34, "width_of_hyperbolic_range_eV": 0.0, "absorption_of_a_small_sphere_in_water_um2_per_um3": {"400 to 700 nm": 19, "700 to 1350 nm": 6.8}, "mean_interband_ε2_from_800_to_2500_nm": 27}, "ground_state": {"method": "r²SCAN", "program": "dft", "energy_above_hull_meV_per_atom": 53, "magnetic_order": "none"}, "notes_on_the_results": {"notes": ["The free electrons' plasma energy is 5.24 eV (5.3 across c and 5.2 along c). The mean ε₁ first rises through zero at 2.03 eV, but with an ε₂ of 11 that is too damped to count as a plasmon. The lowest zero that is sharp, or has little loss, is the plasmon at 12.03 eV.", "Up to 8 eV, the mean ε₂ of the transitions between bands has a local peak of 14 at 2.8 eV. It is already over 1 at 0.3 eV, the lowest energy that is looked at, so no onset is given. A clear window, in which it stays under 1 just above the plasmon, is looked for only where the plasmon lies under 5 eV.", "At 633 nm, by axis, ε is −2.7 + 11i across c and 1.3 + 8.0i along c. Depending on the polarisation, it reflects 49% across c and 36% along c, a contrast of 14 points by the unrounded values.", "Between 0.5 and 5 eV, a small sphere of it in water absorbs with its most prominent peak at 1.88 eV, where its cross-section for each volume is 20 μm² per μm³ and ε is −1.1 + 7.5i for the polarisation that absorbs most. By 5 eV that cross-section has risen further, to 88. The sphere's plasmon needs ε₁ near −3.5 and a small ε₂.", "From 1.92 eV to 2.33 eV, ε₁ is negative for one polarisation and positive for another, and that is the widest of several such stretches. But to count as hyperbolic it has to be larger in size than ε₂ in both, and no such range is 0.05 eV wide. Within that stretch it comes nearest at 1.98 eV, where ε is −2.3 + 11i across c and 1.9 + 8.3i along c."]}, "run_times": {"this_property": ["r²SCAN single point with independent-particle optics (10 atoms, 256 k-points, 128-point k-mesh for the optics, 156 bands, k·p interpolation between the k-points): 95 s on 4 vCPUs (AMD EPYC)."]}}